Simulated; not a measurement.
{"formula": "DyMgAg", "space_group": "P-62m", "property": "electric field gradients and quadrupole couplings", "method": {"name": "r²SCAN", "program": "our DFT code", "known_error": "In our tests on 74 crystals, 83 quadrupole couplings of various elements lay typically 10% from the measured ones, and within 25% four times in five, though small ones can be far off."}, "notes": ["The gradients are for atoms at rest. Vzz is the tensor's principal value of largest size. A coupling is the size of eQVzz/h, for the isotope's tabulated quadrupole moment Q (Stone, IAEA, INDC(NDS)-0833, 2021). A site's number counts its element's sites in the structure's order.", "In our tests on five metals of lanthanides with 4f in the core, each relaxed in both codes, our DFT code's and VASP's gradients at atoms other than the lanthanide and Pt differed by up to a quarter, and small ones and their asymmetries by more.", "Any hyperfine field from the 4f moments of Dy is left out.", "The remaining notes are on the crystal's structure and ground state.", "Dy is calculated as trivalent, with its 4f electrons held in the core, so their moment and levels are left out. Its PAW file is pslibrary's, regenerated with an added f projector that was set by agreement with VASP."], "caution": "Some of these results are doubtful; see the notes after them.", "values": {"sites": {"Dy": {"Vzz_1e21_V_per_m2": null}, "Mg": {"Vzz_1e21_V_per_m2": -0.17, "asymmetry": 0.01, "Vzz_axis": "at right angles to c", "isotope": "25Mg", "quadrupole_coupling_size_MHz": 0.813, "highest_NQR_line_MHz": 0.244}, "Ag1": {"Vzz_1e21_V_per_m2": null}, "Ag2": {"Vzz_1e21_V_per_m2": 5.25, "asymmetry": 0.0}}}, "structure": {"cell": {"a": 7.607, "c": 4.167}, "sites": [["Dy", "3f", 0.4143, 0, 0], ["Mg", "3g", 0.756, 0, 0.5], ["Ag", "1a", 0, 0, 0], ["Ag", "2d", "1/3", "2/3", 0.5]], "relaxed_in": "r²SCAN", "starting_structure": "a calculated one from the Materials Project"}, "ground_state": {"method": "r²SCAN", "program": "our DFT code", "energy_above_hull_meV_per_atom": 0, "magnetic_order_without_4f_moments": "none"}, "notes_on_the_results": {"notes": ["In 10²¹ V/m², Vzz comes out as +4.81 (asymmetry 0.31) at Dy. That isn't given as a value, since the 4f electrons are frozen as a round shell, which leaves out their own gradient.", "In 10²¹ V/m², Vzz comes out as +1.04 (asymmetry 0.00) at Ag1. That isn't given as a value, since it changes much with the k-points.", "At Mg, a coarser mesh of k-points changes the gradient by 13%.", "Among the atoms of Mg, Vzz lies along 3 different directions.", "At Ag2, a coarser mesh of k-points may change the gradient by up to a quarter, or by 0.04 × 10²¹ V/m² where it is small."]}, "run_times": {"this_property": ["Our DFT code, r²SCAN single point with electric field gradients (9 atoms, 2,420 k-points): 17 s on 16 vCPUs (AMD EPYC).", "Our DFT code, r²SCAN single point with electric field gradients (9 atoms, 1,215 k-points): 33 s on 4 vCPUs (AMD EPYC).", "Together these used 6.7 vCPU-minutes."]}}